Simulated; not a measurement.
{"formula": "CoIr2Te6", "space_group": "C2/m", "property": "Mössbauer parameters", "of": {"nucleus": "193Ir"}, "method": {"name": "r²SCAN", "program": "dft", "known_error": "These runs use the DFT code's usual PAW data, as the ground state did."}, "notes": ["The hyperfine field rests on the calculated magnetic order, leaves out its orbital and dipolar parts, which can be as large, and isn't given as a value. It has hardly been tested at this nucleus, and may be several times off.", "Spin–orbit coupling is left out, which can move the gradients at and beside Ir and Te. In our tests it moved some heavy elements' by next to nothing, and Bi's in Bi₂Se₃ by over half.", "The gradients are those of the magnetic state, whose order, uneven filling of the orbitals or slight distortion can give a site a gradient or an asymmetry that the structure's symmetry forbids.", "Where the asymmetry is near 1, the signs and Vzz's axis say little.", "The remaining notes are on the crystal's structure and ground state.", "r²SCAN can give a metal moments that are too large, or that the real one lacks, and can choose the wrong order."], "caution": "The crystal's structure or ground state is in some doubt; see the notes after the results.", "structure": {"cell": {"a": 19.839, "b": 3.99, "c": 5.371, "beta": 90.3}, "sites": [["Co", "2a", 0, 0, 0], ["Ir", "4i", 0.3416, 0, 0.5115], ["Te", "4i", 0.1173, 0, 0.2055], ["Te", "4i", 0.2177, 0, 0.738], ["Te", "4i", 0.4574, 0, 0.2779]], "relaxed_in": "r²SCAN", "starting_structure": "a calculated one, made by putting other elements into a structure from the Materials Project or the Crystallography Open Database and relaxing it with the learned potential PET-OMat"}, "values": {"sites": {"Ir": {"isomer_shift_mm_per_s": -0.6, "quadrupole_splitting_mm_per_s": 1.66, "Vzz_1e21_V_per_m2": 9.41, "asymmetry": 0.97, "Vzz_axis": "at 40° to its shortest bond (to Te)", "contact_hyperfine_field_T": null}}}, "ground_state": {"method": "r²SCAN", "program": "dft", "energy_above_hull_meV_per_atom": 12, "magnetic_order": "ferromagnetic", "kind_of_order_is_decided_in_this_method": false}, "notes_on_the_results": {"notes": ["The parameters are for atoms at rest. Velocities are for the γ ray of 73 keV. The splitting has the sign of eQVzz, for the ground level's tabulated quadrupole moment Q of +751 mb (Stone, IAEA, INDC(NDS)-0833, 2021).", "At Ir the calculation gives a contact hyperfine field of +7.9 T, counted as positive along the crystal's net spin moment.", "By Löwdin's projections in the DFT code, Ir's d orbitals hold 8.14 electrons, and dxy + dx²−y² − (dxz + dyz)/2 − dz² is −0.04, with z along the axis of Vzz. These counts move charge from anions to cations, so they compare only between sites with like neighbours, and to about 0.03 electron. A positive imbalance makes Vzz more positive, but uneven p orbitals, which aren't counted, often outweigh it.", "The isomer shift is against Ir metal, from the density at the nucleus by a straight line that is fitted to the measured shifts of 7 sites. So few sites make the known error itself unsure, and five of them are complex ions, which we calculated in salts of our own choice.", "The remaining notes are on the crystal's structure and ground state.", "The magnetic order is undecided, since the lowest states are too close to rank with confidence."]}, "run_times": {"this_property": ["r²SCAN single point with electric field gradients (9 atoms, 1,980 k-points, spin-polarised): 5.2 min on 16 vCPUs (Intel Xeon).", "r²SCAN single point with electric field gradients on a coarser k-mesh as a check (9 atoms, 960 k-points, spin-polarised): 2.8 min on 16 vCPUs (Intel Xeon).", "r²SCAN single point (9 atoms, 480 k-points, spin-polarised): 79 s on 16 vCPUs (AMD EPYC).", "Together these used 2.5 vCPU-hours."]}}